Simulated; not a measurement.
{"material": "amorphous C₆₂Si₂₀N₁₀H₈ at 2.224 g/cm³", "family": "covalent amorphous films", "design": {"base": "C", "second": "N", "second_percent": 10, "third": "H", "third_percent": 8, "fourth": "Si", "fourth_percent": 20, "packing": 76}, "nominal_atomic_percent": {"C": 62.0, "H": 8.0, "N": 10.0, "Si": 20.0}, "method": "One cell of this glass, which learned potentials quenched from the melt and DFT then relaxed. One cell's values scatter about the glass's. Springs hindered gas molecules from forming while it was hot, and where there is Si they also hinder any O from bonding to C or H. The density is an input. So fast a quench leaves far more dangling bonds than a real film has, and the composition may really crystallise or unmix. VASP then calculated the cells in r²SCAN+rVV10 at one k-point, without spin. A cell counts as relaxed if no force is over 0.15 eV/Å. A learned potential proposes how the ions follow a strain or a field, and directions in which it slides are pinned. That can leave one cell's modulus a fifth too high. The moduli are Voigt's averages, an upper bound. Neighbours are counted within 0.4 Å of the sum of their covalent radii but not across four-membered rings, and their means are over the atoms other than hydrogen. The mean bond length averages each kind of bond's median, and leaves out bonds to hydrogen. The formation energy is from the elements' crystals and molecules, whose runs had their own cutoff and k-meshes, with no correction. The electrons' responses are plain r²SCAN's. The spectrum is of independent electrons on a finer mesh, with the empty bands raised by HSE06's shift. The index is at 633 nm, from ε∞ in a finite field, with that spectrum's dispersion. A defect's absorption can pull a cell's index below √ε∞.", "check_against_measurements": {"summary": "Against measurements on deposited films, at their measured densities, this method's mean error, and its root-mean-square error in a change, were: Young's modulus 15% high and 31% (9 cases, and 4 with no value); index 31% high and 76% (10 cases, and 7 with no value); dielectric constant κ 4% low and 23% (13 cases, and 1 with no value). Over amorphous materials of all sorts, they were 1% high and 2% for 50 bond lengths, and 1% high and 13% for 53 coordination numbers. The index did no better than predicting no change. No formation energy or thermal conductivity was compared.", "properties": {"Young's modulus": {"bar": "missed, with an error in a change of 31%, against a bar of 22% and 143% for predicting no change", "least_change_taken_as_resolved": "37%"}, "dielectric constant κ": {"bar": "missed, with an error in a change of 23%, against a bar of 15% and 40% for predicting no change", "least_change_taken_as_resolved": "27%"}, "mean bond length": {"bar": "missed, with an error in a change of 2.7% among films, against a bar of 2% and 22% for predicting no change", "least_change_taken_as_resolved": "4%"}, "mean coordination number": {"bar": "missed, with an error in a change of 13% (15% among films), against a bar of 10% and 69% for predicting no change", "least_change_taken_as_resolved": "17%"}}, "failed": {"refractive index": "an error in a change of 76%, against a bar of 3.5% and 18% for predicting no change"}}, "atoms_in_the_cell": {"C": 66, "H": 9, "N": 11, "Si": 21}, "density_g_per_cm3": 2.224, "youngs_modulus_gpa": 184.024, "mean_coordination": 3.337, "mean_bond_length_angstrom": 1.661, "formation_energy_ev_per_atom": 0.249, "pressure_gpa": -3.955, "bulk_modulus_gpa": 116.203, "shear_modulus_gpa": 74.44, "failures": [], "structure_from_the_learned_potential": {"cubic_cell_side_angstrom": 10.489, "positions_angstrom": {"C": [[6.212, 4.363, 3.888], [2.535, 10.078, 2.265], [7.63, 4.36, 3.651], [1.98, 5.953, 3.919], [8.826, 6.654, 7.048], [8.402, 5.331, 7.11], [0.841, 4.642, 7.919], [4.264, 4.083, 5.18], [7.878, 4.509, 6.092], [9.377, 2.278, 6.498], [3.636, 8.669, 7.461], [0.868, 1.499, 1.645], [3.043, 0.482, 9.416], [5.073, 3.153, 8.229], [9.849, 8.201, 8.507], [5.08, 4.599, 3.019], [8.427, 4.286, 4.822], [2.586, 9.019, 3.384], [4.106, 2.267, 0.273], [8.923, 7.145, 8.371], [1.896, 0.733, 6.443], [4.771, 8.454, 5.317], [1.654, 8.924, 9.071], [5.761, 9.376, 5.745], [2.665, 6.951, 6.196], [5.953, 9.547, 7.226], [8.684, 1.307, 5.691], [8.622, 4.248, 2.574], [1.872, 10.353, 5.487], [6.369, 3.61, 7.725], [6.717, 10.216, 5.093], [2.235, 5.884, 5.276], [0.802, 4.088, 6.578], [3.19, 1.893, 9.764], [6.571, 3.996, 6.389], [3.326, 3.927, 6.321], [1.852, 10.288, 9.537], [2.756, 2.957, 8.785], [2.483, 4.767, 3.082], [0.379, 8.282, 9.437], [8.445, 6.093, 9.297], [3.875, 4.398, 3.719], [2.083, 4.54, 5.982], [6.834, 0.333, 7.364], [5.684, 4.067, 5.233], [7.659, 3.639, 8.741], [4.808, 1.471, 1.191], [9.909, 3.852, 3.139], [7.544, 0.823, 8.637], [4.585, 9.554, 7.869], [2.066, 6.958, 7.505], [1.412, 5.897, 8.195], [9.749, 3.829, 4.582], [4.848, 9.516, 10.246], [3.625, 3.296, 7.662], [7.461, 0.534, 6.03], [10.303, 3.278, 5.901], [1.381, 0.319, 2.387], [4.443, 10.422, 9.046], [2.446, 8.217, 8.167], [6.351, 9.107, 10.37], [1.67, 9.689, 4.388], [3.754, 7.956, 6.211], [0.505, 10.051, 3.497], [9.328, 10.385, 0.676], [8.169, 5.0, 8.483]], "H": [[6.502, 8.659, 7.58], [1.583, 0.498, 7.449], [4.283, 8.585, 10.088], [9.118, 7.185, 6.155], [9.969, 8.829, 7.626], [6.588, 8.351, 9.615], [1.462, 6.084, 9.266], [4.25, 6.885, 3.157], [2.255, 1.736, 6.248]], "N": [[9.276, 7.267, 1.134], [5.117, 9.123, 2.38], [10.33, 2.157, 9.381], [3.851, 5.323, 0.388], [8.433, 4.508, 1.191], [1.23, 4.155, 0.537], [0.07, 8.723, 2.934], [7.696, 8.901, 2.524], [6.535, 6.644, 1.351], [6.03, 4.373, 0.181], [1.586, 6.856, 1.35]], "Si": [[8.868, 2.212, 8.324], [0.283, 7.234, 0.361], [4.545, 3.885, 10.02], [0.385, 0.784, 10.408], [1.044, 3.462, 9.363], [4.26, 8.294, 3.597], [7.348, 10.368, 3.358], [8.089, 6.13, 0.627], [7.602, 0.03, 10.324], [4.196, 10.237, 1.396], [1.46, 7.567, 2.948], [7.414, 3.431, 0.247], [0.967, 3.368, 2.12], [6.662, 1.5, 1.456], [5.346, 5.381, 1.357], [6.408, 8.333, 1.567], [9.401, 1.511, 1.918], [5.679, 1.364, 8.508], [9.408, 0.665, 4.04], [2.379, 5.29, 1.224], [9.244, 8.847, 1.834]]}}, "structure_relaxed_by_dft": {"cubic_cell_side_angstrom": 10.489, "positions_angstrom": {"C": [[6.208, 4.363, 3.893], [2.544, 10.084, 2.269], [7.647, 4.331, 3.63], [1.95, 5.956, 3.892], [8.816, 6.66, 7.016], [8.41, 5.337, 7.086], [0.801, 4.63, 7.908], [4.247, 4.033, 5.157], [7.894, 4.49, 6.076], [9.353, 2.286, 6.507], [3.647, 8.623, 7.481], [0.893, 1.53, 1.655], [3.048, 0.477, 9.391], [5.07, 3.138, 8.229], [9.85, 8.192, 8.476], [5.074, 4.608, 3.035], [8.441, 4.267, 4.805], [2.589, 9.025, 3.392], [4.062, 2.275, 0.277], [8.895, 7.164, 8.351], [1.817, 0.766, 6.45], [4.778, 8.41, 5.321], [1.636, 8.945, 9.034], [5.787, 9.32, 5.758], [2.678, 6.918, 6.193], [5.944, 9.526, 7.232], [8.706, 1.257, 5.732], [8.64, 4.249, 2.57], [1.845, 10.355, 5.517], [6.35, 3.635, 7.705], [6.74, 10.162, 5.109], [2.223, 5.867, 5.245], [0.806, 4.088, 6.572], [3.18, 1.888, 9.757], [6.562, 4.006, 6.37], [3.317, 3.906, 6.299], [1.851, 10.302, 9.51], [2.719, 2.912, 8.739], [2.475, 4.744, 3.056], [0.357, 8.33, 9.436], [8.429, 6.119, 9.281], [3.862, 4.36, 3.722], [2.089, 4.533, 5.943], [6.8, 0.351, 7.369], [5.686, 4.051, 5.212], [7.632, 3.674, 8.712], [4.827, 1.476, 1.161], [9.951, 3.864, 3.127], [7.526, 0.862, 8.663], [4.587, 9.508, 7.886], [2.064, 6.933, 7.507], [1.371, 5.897, 8.173], [9.783, 3.833, 4.564], [4.838, 9.49, 10.258], [3.615, 3.269, 7.654], [7.467, 0.507, 6.063], [10.302, 3.28, 5.899], [1.386, 0.324, 2.39], [4.445, 10.387, 9.06], [2.419, 8.217, 8.151], [6.351, 9.115, 10.389], [1.684, 9.714, 4.4], [3.773, 7.9, 6.225], [0.52, 10.057, 3.505], [9.298, 10.457, 0.727], [8.152, 5.027, 8.464]], "H": [[6.544, 8.681, 7.629], [1.424, 0.595, 7.443], [4.286, 8.544, 10.115], [9.091, 7.209, 6.121], [10.002, 8.774, 7.561], [6.61, 8.363, 9.633], [1.244, 6.156, 9.224], [4.238, 6.87, 3.144], [2.224, 1.75, 6.232]], "N": [[9.295, 7.304, 1.121], [5.128, 9.113, 2.388], [10.282, 2.171, 9.404], [3.903, 5.34, 0.358], [8.484, 4.526, 1.179], [1.27, 4.171, 0.511], [0.096, 8.726, 2.917], [7.705, 8.866, 2.561], [6.558, 6.628, 1.336], [6.047, 4.249, 0.279], [1.64, 6.897, 1.329]], "Si": [[8.833, 2.234, 8.339], [0.322, 7.342, 0.388], [4.576, 3.879, 10.025], [0.382, 0.799, 10.428], [1.007, 3.476, 9.36], [4.256, 8.282, 3.597], [7.386, 10.339, 3.387], [8.127, 6.151, 0.622], [7.596, 0.047, 10.343], [4.199, 10.23, 1.409], [1.475, 7.567, 2.948], [7.498, 3.425, 0.231], [1.05, 3.403, 2.133], [6.644, 1.465, 1.508], [5.373, 5.365, 1.379], [6.423, 8.323, 1.575], [9.463, 1.591, 2.023], [5.668, 1.349, 8.534], [9.428, 0.645, 4.074], [2.413, 5.325, 1.185], [9.245, 8.875, 1.855]]}}, "run_times": ["melt and quenches on learned NEPs in LAMMPS, and an anneal on PET-MAD-S 1.6, 6 runs (103 to 110 atoms): 3,496 to 7,760 s each on 4 vCPUs (AMD EPYC, Intel Xeon).", "r²SCAN+rVV10 relaxation in VASP, 4 runs (103 to 110 atoms): 227 to 835 s each on 16 vCPUs (AMD EPYC, Intel Xeon).", "a step, with no result, 3 runs: 49 to 2,294 s each on 16 vCPUs (AMD EPYC, Intel Xeon).", "r²SCAN+rVV10 elastic constants in VASP, 4 runs (103 to 110 atoms): 480 to 1,281 s each on 16 vCPUs (AMD EPYC, Intel Xeon).", "HSE06 levels in VASP, 3 runs (103 to 110 atoms): 98 to 148 s each on 16 vCPUs (AMD EPYC).", "r²SCAN optical spectrum in VASP, 3 runs (103 to 110 atoms): 358 to 682 s each on 16 vCPUs (AMD EPYC, Intel Xeon)."]}